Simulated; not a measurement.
{"formula": "ErNi4B", "space_group": "P6/mmm", "property": "surface energy and work function", "of": {"face": "(1 0 -1 1)", "termination": "half a plane of Er, with Ni at 0.60 Å beneath it as cut"}, "method": {"name": "r²SCAN on a slab", "program": "our DFT code", "known_error": "In our r²SCAN tests, work functions were 0.2 eV too low on average and up to 0.7 (37 faces of 16 crystals), and five elements' mean surface energies within 21% of measurement; compounds' are untested."}, "notes": ["The slab has no spin, so any moment that Ni would take up at the face is left out.", "The surface stress is rough: in our test on one face of a metal, it went from 0.8 to 1.9 N/m with the mesh and the thickness.", "The cut leaves half of one plane on each side, and a face that ends in a whole plane can have very different values.", "The cut breaks 30.3 Er–Ni (2.83 to 3.17 Å), 25.2 Ni–Ni (2.45 to 2.83 Å), 7.6 Er–B (2.83 Å), 5.0 Ni–B (2.02 Å) and 2.5 Er–Er (3.44 Å) bonds per nm², for the two new faces together.", "The slab is bare and stoichiometric. A learned potential (PET-OMat) chose its cut and starting positions, from which r²SCAN relaxed it. A reconstruction may have been missed, and no other thickness was tried.", "The remaining notes are on the crystal's structure and ground state.", "Er is calculated as trivalent, with its 4f electrons held in the core, so their moment and levels are left out. Its PAW file is pslibrary's, regenerated with an added f projector that was set by agreement with VASP."], "structure": {"cell": {"a": 4.905, "c": 6.877}, "sites": [["Er", "1a", 0, 0, 0], ["Er", "1b", 0, 0, 0.5], ["Ni", "2c", "1/3", "2/3", 0], ["Ni", "6i", 0.5, 0, 0.2911], ["B", "2d", "1/3", "2/3", 0.5]], "relaxed_in": "r²SCAN", "starting_structure": "a calculated one from the Materials Project", "slab": {"atoms": 72, "thickness_A": 10.8, "surface_cell": {"a": 8.45, "b": 9.81, "gamma": 106.9}}}, "values": {"surface_energy_J_per_m2": 2.24, "work_function_eV": 3.85, "tensile_surface_stress_averaged_over_directions_N_per_m": 1.7, "outer_atoms_move_out_from_slab_middle_A": {"Er": -0.09}}, "ground_state": {"method": "r²SCAN", "program": "our DFT code", "energy_above_hull_meV_per_atom": 0, "magnetic_order_without_4f_moments": "none"}, "notes_on_the_results": {"notes": ["Another cut of this face gives 2.27 J/m², as the mean of its two sides."]}, "run_times": {"this_property": ["The learned potential PET-OMat, first guess at the structure, which DFT may not use (12 atoms): 15 s on 4 vCPUs (AMD EPYC).", "The learned potential PET-OMat, screening and relaxations of candidate slabs, 3 runs (at most 112 atoms): from 48 s (1 face) to 2.0 min (12 faces) on 16 vCPUs (AMD EPYC), summing to 4.4 min.", "Our DFT code, r²SCAN relaxation in a fixed cell, 4 runs (cell with vacuum): from 22 s (24 atoms, 64 k-points, 4 steps) to 2.4 min (72 atoms, 20 k-points, 5 steps) on 16 vCPUs, summing to 5.5 min.", "Our DFT code, r²SCAN single point, 6 runs: from 23 s (24 atoms, 144 k-points, cell with vacuum) to 3.4 min (72 atoms, 42 k-points, cell with vacuum) on 16 vCPUs (Intel Xeon), summing to 14 min.", "Our DFT code, r²SCAN single point, 2 runs (12 atoms): 56 s (1,440 k-points) and 4.4 min (1,512 k-points) on 4 vCPUs (Intel Xeon).", "Together these used 6.6 vCPU-hours.", "These runs were for 4 cuts of its faces together."]}}